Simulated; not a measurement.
{"formula": "ZrTi2AuN", "space_group": "P4/mmm", "property": "plasma frequency and Fermi velocity", "method": {"name": "r²SCAN", "program": "The DFT code and BoltzTraP2 26.3.1", "known_error": "In our tests on 28 metals, its plasma frequencies missed the measured ones by 13% in the median and were mostly too high, most of all in the magnets Fe and FeSn, at 1.7 and 2.6 times the measured."}, "notes": ["BoltzTraP2 interpolated the bands from 324 irreducible k-points. The sums over the Fermi surface are at 300 K, without spin–orbit coupling. The plasma frequency is Drude's, unscreened. All electrons are taken to have one mean free path λ, which isn't calculated. Correlations that make electrons heavier are left out.", "These are the figures of the magnetic order that is given, and can change much with that order.", "The remaining notes are on the crystal's structure and ground state.", "r²SCAN can give a metal moments that are too large, or that the real one lacks, and can choose the wrong order."], "values": {"plasma_frequency_eV": 2.83, "rms_fermi_velocity_1e5_m_per_s": 3.24, "resistivity_times_mean_free_path_1e-16_ohm_m2": 22.5, "lowest_plasma_frequency_eV": 2.35, "highest_plasma_frequency_eV": 3.04, "resistivity_times_mean_free_path_along_best_axis_1e-16_ohm_m2": 19.2, "resistivity_times_mean_free_path_along_worst_axis_1e-16_ohm_m2": 34.5}, "structure": {"cell": {"a": 4.128, "c": 4.468}, "sites": [["Zr", "1a", 0, 0, 0], ["Ti", "2e", 0, 0.5, 0.5], ["Au", "1c", 0.5, 0.5, 0], ["N", "1b", 0, 0, 0.5]], "relaxed_in": "r²SCAN", "starting_structure": "a calculated one from the Alexandria database"}, "ground_state": {"method": "r²SCAN", "program": "dft", "energy_above_hull_meV_per_atom": 26, "magnetic_order": "antiferromagnetic"}, "notes_on_the_results": {"notes": ["The plasma frequency is 3.04 eV in the ab plane and 2.35 along c, with a root mean square of 2.83. On their own k-mesh, these sums have 0.45 states per eV and atom at the Fermi level.", "The resistivity times λ is 19.2 × 10⁻¹⁶ Ω m² in the ab plane and 34.5 along c, with a harmonic mean of 22.5."]}, "run_times": {"this_property": ["r²SCAN single point with band energies, 5 runs (10 atoms, 576 k-points, spin-polarised): from 15 s (bands at 60 k-points) to 40 s (bands at 320 k-points) on 16 vCPUs (AMD EPYC), summing to 2.3 min.", "BoltzTraP2, band interpolation and Boltzmann transport, 3 runs (10 atoms, 12 bands): from 4 s (60 irreducible k-points) to 6 s (324 irreducible k-points) on 4 vCPUs (AMD EPYC), summing to 15 s.", "Together these used 38 vCPU-minutes."]}}